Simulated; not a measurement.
{"formula": "MgBeSn2P4", "space_group": "I-4", "property": "self-trapping of a carrier as a small polaron", "of": {"carrier": "hole"}, "method": {"name": "r²SCAN supercell at one k-point, searched from several distortions in PBEsol, with the carrier's self-interaction avoided by taking its energy from an orbital of the distorted, neutral cell and its forces from a run with a twentieth of it", "program": "VASP 6.6.1, with our DFT code for the permittivities", "known_error": "In 34 cases in oxides and halides, of which only three were free holes, it agreed with measurement on whether a carrier traps itself."}, "notes": ["The supercell has 48 atoms, and its images lie 10.5 Å apart. In that cell, at one mean-value k-point, away from Γ, VASP relaxed three starting distortions with PBEsol, in which none bound the hole, and then the likeliest of them with r²SCAN. In r²SCAN, at that k-point, the undistorted cell's highest filled orbital is 80% on P and 13% on Sn, counting only what lies within spheres about the atoms.", "A starting distortion around a single atom was calculated for P and Sn, and for no other element.", "Only a few of the crystal's bonds and sites were distorted, so a trap elsewhere isn't ruled out.", "The values leave out spin–orbit coupling.", "The remaining notes are on the crystal's structure and ground state.", "The gap in r²SCAN is typically 20 to 30% too narrow, by our tests."], "values": {"trapping_energy_eV": 0.0}, "structure": {"cell": {"a": 5.613, "c": 11.34}, "sites": [["Mg", "2a", 0, 0, 0], ["Be", "2c", 0, 0.5, 0.25], ["Sn", "2b", 0, 0, 0.5], ["Sn", "2d", 0, 0.5, 0.75], ["P", "8g", 0.2251, 0.2739, 0.1346]], "relaxed_in": "r²SCAN", "starting_structure": "a calculated one from the Open Quantum Materials Database"}, "ground_state": {"method": "r²SCAN", "program": "our DFT code", "energy_above_hull_meV_per_atom": 30, "magnetic_order": "none"}, "notes_on_the_results": {"notes": ["No self-trapped hole was found. From the likeliest starting structure it spread too far to count as localised in both functionals, even when the forces that it exerts on the atoms were artificially increased. So the trapping energy is given as 0. A large polaron, wider than the cell, isn't ruled out."]}, "run_times": {"this_property": ["Our DFT code, r²SCAN single point (8 atoms, 4×4×4 k-mesh): 4 s on 4 vCPUs (AMD EPYC).", "Our DFT code, r²SCAN DFPT Γ-point phonons, permittivity and Born charges with their ground state (8 atoms, 75 k-points, further k-points of its own for the field's response): 62 s on 4 vCPUs (Intel Xeon Platinum 8488C)."]}}